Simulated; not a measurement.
{"formula": "ScSbSe3", "space_group": "P2_1/m", "property": "point defect", "of": {"defect": "Sc vacancy"}, "method": {"name": "HSE06 supercell at one k-point, with the atoms held where r²SCAN+rVV10 left them after a search in PBEsol, and corrected for its size", "program": "VASP 6.6.1, with our DFT code for the band gap and the permittivities, and pydefect 0.10.1 for the correction", "known_error": "This sort of defect wasn't checked systematically, but donors' levels deeper than 0.1 eV were 0.3 eV from measured ones on average, and anion vacancies' 0.5 eV."}, "notes": ["Charges from +1 to −3 were calculated, in a supercell of 50 atoms whose images lie 10.5 Å apart. There, at one mean-value k-point, away from Γ, VASP relaxed 31 defect structures with PBEsol, and then, with r²SCAN+rVV10, the best at each charge that the defect held. A relaxation stops, often at its first step in the second functional, once it is predicted to gain under 4 meV more in the first or 8 meV in the second, and that gain is counted. One that runs out of steps may have up to 50 meV left. The size correction (after Kumagai and Oba) uses a static permittivity of 8 to 26 by axis.", "At a charge of −1 or above, the vacancy's holes can bond the anions around it in many ways. So further starting structures brought those anions together, or moved one towards the empty site. The most promising new structures, if any, were also relaxed in r²SCAN+rVV10, and count where it finds them clearly lower. A still lower one isn't ruled out.", "The remaining notes are on the crystal's structure and ground state.", "Without spin–orbit coupling, a narrow gap in r²SCAN+rVV10 of a compound of Sb, Te, Hg or Tl can be too wide as well as too narrow."], "caution": "Some of these results are doubtful; see the notes after them.", "structure": {"cell": {"a": 7.007, "b": 3.888, "c": 9.657, "beta": 89.94}, "sites": [["Sc", "2e", 0.0688, 0.25, 0.326], ["Sb", "2e", 0.4195, 0.25, 0.7017], ["Se", "2e", 0.0876, 0.25, 0.8323], ["Se", "2e", 0.397, 0.25, 0.1587], ["Se", "2e", 0.7772, 0.25, 0.5095]], "relaxed_in": "r²SCAN+rVV10", "starting_structure": "a calculated one from the Alexandria database"}, "values": {"host_band_gap_eV": 1.13, "stable_charges": null, "transition_levels": [{"charges": "0/-1", "above_valence_band_eV": null, "below_conduction_band_eV": null}, {"charges": "-1/-2", "above_valence_band_eV": null, "below_conduction_band_eV": null}, {"charges": "-2/-3", "above_valence_band_eV": null, "below_conduction_band_eV": null}]}, "ground_state": {"method": "r²SCAN+rVV10", "program": "our DFT code", "energy_above_hull_meV_per_atom": 27, "magnetic_order": "none"}, "notes_on_the_results": {"notes": ["VASP then ran HSE06 on two of the defect's structures and on the perfect cell, with the atoms held. Those are the states that were stable in r²SCAN or might become so, and the hybrid hasn't tested any other charge. The valence-band top is the perfect cell's highest level, moved by r²SCAN's step from its k-point to the true top, and the gap of 1.1 eV is HSE06's by our DFT code. These values leave out spin–orbit coupling, which narrows the ground state's gap by 0.04 eV.", "As the Fermi level rises through the gap, the defect's charge seems to go from 0 to −1, then −2, then −3. (0/−1) isn't settled: at a charge of 0, a further hole may well be held like the one before it, but this method can't show by how much. (−1/−2) isn't settled: at a charge of −1, a further hole may well be held like the one before it, but this method can't show by how much. (−2/−3) isn't settled: at a charge of −2, no state was found that holds its hole, but with a calculated band mass of 0.59 free-electron masses that would be bound too tightly for a hydrogen-like model. It isn't known whether the defect can turn positive.", "Counting from the valence-band top, the study from r²SCAN+rVV10's energies, in the same gap, has (0/−1) not settled; (−1/−2) not settled; (−2/−3) not settled. Not all of that study's levels are settled.", "At a charge of −3, its 6 nearest Se (at first 2.70 to 2.81 Å away) move about 0.1 Å outwards.", "In HSE06 some of the charge is in a band at a charge of −2, so that state is left out.", "These further numbers aren't settled. A state at a charge of −2 isn't counted, since some of the charge is in a band. If it is counted, then by HSE06's own states, at −2 and −3, (−2/−3) lies 0.04 eV above the valence-band top. The energy of so spread a hole depends on the cell. At its one k-point, the perfect crystal's highest filled level lies 0.36 eV below the valence-band top, and the hole gains up to 0.10 eV by exchange with itself."]}, "run_times": {"this_property": ["Our DFT code, r²SCAN single point, 2 runs (10 atoms): 7 s (36 k-points) and 13 s (144 k-points) on 4 vCPUs (AMD EPYC).", "Our DFT code, r²SCAN single point with band energies (10 atoms, 96 k-points, bands at 139 k-points): 12 s on 16 vCPUs (AMD EPYC).", "Our DFT code, r²SCAN single point with band energies, 2 runs (10 atoms): 13 s (72 k-points, bands at 4 k-points) and 18 s (96 k-points, bands at 40 k-points) on 4 vCPUs (AMD EPYC).", "Our DFT code, HSE06 single point with band energies (10 atoms, 72 k-points, bands at 2 k-points): 2.9 min on 16 vCPUs (AMD EPYC).", "Our DFT code, r²SCAN DFPT Γ-point phonons, permittivity and Born charges with their ground state (10 atoms, 96 k-points, further k-points of its own for the field's response): 82 s on 16 vCPUs (AMD EPYC).", "pydefect, finite-size charge corrections, 38 runs: 2 to 4 s each on 4 vCPUs, summing to 86 s.", "Its runs, timed or not, include those on the perfect crystal, and the semilocal search for the defect's structures."]}}